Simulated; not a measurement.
{"defect": "Al in place of Si", "passivant": "H", "place": "5.9 Å into the 4H-SiC from interface 1, the Si face, (0001), of 4H-SiC under SiO₂", "stack": "SiO₂ on the polar faces of 4H-SiC", "series": ["H beside Al on the Si site of 4H-SiC in a stack of SiO₂ on the polar faces of 4H-SiC, by its depth at interface 1, the Si face, (0001), of 4H-SiC under SiO₂"], "model": "The clean cell has 282 atoms and is 11.1 × 11.1 Å in the plane. It repeats 15 Å of 4H-SiC and 11 Å of amorphous SiO₂, with no vacuum. In the plane the 4H-SiC has r²SCAN's lattice constant (a = 3.078 Å). The film is one small, fully bonded network of about 2.2 g/cm³, which stands in for the glass. Interface 1 has 11 Si–O bonds to the film, with one C adatom on three Si. Interface 2 has eight C–Si and three C–O bonds to the film. The cell is one of 48 networks that were annealed by switching bonds under a model of springs, with eight H atoms on chosen sorts of site. The learned potential PET-MAD relaxed the lowest, and r²SCAN chose among eight for a low energy, a clean gap, a small field in the channel and a usual density. The cell was aged until 47 anneals and pushes with PET-MAD proposed nothing that r²SCAN put 0.01 eV lower. r²SCAN then relaxed its atoms and its period. A real interface has many local structures, and this is only one.", "method": "Plane-wave PAW DFT in our DFT code, with waves that fade out about a cutoff of 510 eV and end at 561, the one k-point (¼, ¼, ¼) and 0.01 eV of Gaussian smearing. The meta-GGA r²SCAN and the screened hybrid HSE06 each relaxed all the atoms, at a fixed lattice. The learned potential PET-MAD, which knows no charge, relaxed 50 starts of the bare defect and 74 with the passivant, and proposed their forms. Rough neutral single points, and then the relaxed states' orbitals, suggested which charges could be stable with the Fermi level between about -0.3 and 3.4 eV on HSE06's scale below. No charge past ±4 was tried, nor past ±2 in a cell that differs from the clean one only by an O atom or an added H. r²SCAN relaxed the likeliest forms, and any that were built by rule, with the charge +1, 0 or −1 when bare and +2, +1 or 0 with the passivant. In each charge that the bare defect or the passivated one held, it also relaxed any new form among the lowest two that another learned potential found from those forms and 32 or more distortions. For the bare and the passivated defect that search had two rounds, whose starts and forms are counted together, repeats included. The second had more and other distortions, and handed up to twice as many forms to r²SCAN. HSE06 relaxed the lowest of them, and further starts. Each charge's lowest state was then solved again with a free spin and a search for lower electronic states. A charge counts only if it stays at the defect, and its periodic images are removed by this study's own solution of Komsa and Pasquarello's model for layered dielectrics. The single points are only of the charges that HSE06 holds. So small a cell can't show a shallow level. A layer's band edges are calculated apart, in the same functional on a k-mesh, and lined up by the potential at its inner atoms. They are the bulk material's, and lack a thin layer's confinement, though a monolayer's are those of the lone sheet. A crystal's have r²SCAN's shift from spin–orbit coupling, which nothing else has, and a glass's lie in the tails of its bands. No energy has vibrations or temperature.", "known_errors": "Against 10 measured activation energies of H₂'s reaction with dangling bonds and of the H's loss, with zero-point terms, HSE06 was 0.35 eV off on average (16% of their size). That missed our marks, but beat predicting no change between like cases. The others' mean misses were: HISS 0.36 eV (17%), r²SCAN 0.39 eV (18%). At the Si and Ge of a channel, its barriers counted from H₂ in the gas were on average 0.33 eV too low (21%), and its energies to free an H atom 0.48 eV too high (18%). Some of the measured barriers count from H₂ dissolved in the oxide, which could move that first error by 0.1 eV (6%) either way. Those are all in Si, SiGe, SiC or SiO₂, and no other material's, passivant's or step's energy was checked. r²SCAN's anharmonic X–H stretches were on average 2.6% from 12 measured ones, some of them on free surfaces. That failed our check, as it did no better between like cases than predicting no change. Against 10 measured levels of dangling bonds at Si and SiC under SiO₂, HSE06 was 0.58 eV off on average (28% of the gap). That failed our check, as it did no better between like cases than predicting no change. On Si its +1/0 levels were on average 0.31 eV too low (28%), and its 0/−1 levels 0.13 eV too high (12%). On SiC those of a C adatom over a second-layer C, which may not be the measured centre, were 2.01 eV too high (62%). On the hollow site, which was tried afterwards, its +1/0 level was 0.43 eV too low (13%), and its 0/−1 level 0.92 eV too high (28%). Against 46 measured levels of main-group defects in bulk crystals, placed in the middle of such stacks' channels, HSE06 gave a value for 43, and was 0.13 eV off on average (7% of the gap). That missed our marks, but beat predicting no change between like cases. Against 24 measured levels of transition metals placed likewise, HSE06 was 0.18 eV off on average (13% of the gap). That passed our check. Against 9 measured levels in insulators, which are less surely assigned, HSE06 gave a value for 7, and was 0.54 eV off on average (8% of the insulator's calculated gap), mostly too low. That missed our marks, but beat predicting no change between like cases. Against 36 measured valence offsets at insulators, HSE06 was 0.73 eV off on average (36% of their size), mostly too low. That missed our marks, but beat predicting no change between like cases. HSE06's isotropic hyperfine couplings were a median of 22% from 9 measured ones. That missed our marks, but beat predicting no change between like cases. This stack's HSE06 barrier for holes from 4H-SiC into amorphous SiO₂, at its (0001) face, is 0.64 eV (23%) under the median of 4 laboratories' measurements, which span 1.1 eV. This stack's HSE06 barrier for electrons from the valence edge of 4H-SiC into amorphous SiO₂, at its (0001) face, is 0.72 eV (12%) under one laboratory's measurement. A 4×4 k-mesh moved r²SCAN's formation energies of seven defects by up to 0.03 eV (about 1%) in a stack on Si that is 12 Å wide, and a Si vacancy's by 0.18 eV (about 5%) in one of 11 Å. The search for forms had one round unless the method says two, and it can miss a lower one, above all in a glass. After one round, a harder search put some charge over 0.1 eV lower in r²SCAN in 18 of 70 random defects, by 0.55 eV on average (19% of those formation energies) and up to 1.3. After two, a third round did so in 8 of 50 others, by 0.47 eV on average (23% of those formation energies) and up to 1.0. A state with fewer than two unpaired electrons had our DFT code's light search for lower electronic states, and its standard one lowered none of 180 such states. In 139 defects, VASP's r²SCAN levels on the same structures differed by 0.02 eV on average (0.8% of the first layer's HSE06 gap). In 73 cases drawn at random, a wider search from another seed found a passivated form over 0.1 eV lower in r²SCAN for 21, by up to 3.44 eV (74% of its binding energy). In 69 cases, VASP's r²SCAN binding energy on the same structures differed by 0.03 eV on average (0.5%).", "notes": ["The lone interstitial: In HSE06's charge +1 it brings the new bonds Si87–H283 and C102–H283. In HSE06's charge −1 it brings the new bonds Si76–H283, Si81–H283, Si87–H283 and Si116–H283.", "With the passivant: None of the other charges that were tried gave HSE06 a deep level in that range. This cell can't show a shallow level."], "conventions": "Edges, levels and orbitals count from each functional's own valence edge of 4H-SiC, where that layer comes nearest to the bare defect, though a lone interstitial inside that layer counts from the edge at its own place. A built-in field makes that edge vary with depth, which moves any energy that changes the charge. A binding energy is what it takes to remove the passivant, and a reaction energy is negative where passivation gives energy off. An energy at an edge or at mid-gap has the Fermi level there in 4H-SiC, and each defect in its lowest held charge. Atoms keep their numbers in the clean stack, added ones follow those, and z runs across the layers. Each near atom is at its periodic image nearest the defect, so a bond may cross the cell's edge. An IAO charge is an atom's charge in our DFT code's intrinsic atomic orbitals.", "band_edges_eV": {"HSE06": {"4H-SiC": {"valence": 0.0, "conduction": 3.13}, "amorphous SiO₂": {"valence": -2.09, "conduction": 5.38}}, "HISS": {"4H-SiC": {"valence": 0.0, "conduction": 3.67}, "amorphous SiO₂": {"valence": -2.47, "conduction": 6.08}}, "TASK": {"4H-SiC": {"valence": 0.0, "conduction": 2.96}, "amorphous SiO₂": {"valence": -1.92, "conduction": 6.58}}, "r²SCAN": {"4H-SiC": {"valence": 0.0, "conduction": 2.6}, "amorphous SiO₂": {"valence": -1.68, "conduction": 4.68}}, "G₀W₀ from HSE06, in the bulk crystal, on HSE06's scale, with no like correction to the defect's levels": {"known_error": "G₀W₀'s edges aren't shown to be better than the hybrids'. It has no vertex terms or vibrations, its gap of Si is 1.41 eV, or 26% over the 1.12 measured at room temperature, and a start from r²SCAN made seven crystals' gaps 6 to 15% narrower.", "4H-SiC": {"valence": -0.68, "conduction": 3.01}}}, "binding_energy_eV": {"against a free H atom": {"with both in charge 0": {"HSE06": 2.22, "HISS": 2.29, "r²SCAN": 2.09}, "at the valence edge": {"HSE06": 2.22, "HISS": 2.29, "r²SCAN": 2.09}, "at mid-gap": {"HSE06": 1.2, "HISS": 1.22, "r²SCAN": 1.07}, "at the conduction edge": {"HSE06": -0.36, "HISS": -0.61, "r²SCAN": -0.23}}, "against interstitial H, as found at one place 7.0 Å into the 4H-SiC": {"at the valence edge, where HSE06 gives that the charge +1": {"HSE06": 0.55, "r²SCAN": 0.74}, "at mid-gap, where HSE06 gives that the charge +1": {"HSE06": 1.1, "r²SCAN": 1.03}, "at the conduction edge, where HSE06 gives that the charge −1": {"HSE06": -1.58, "r²SCAN": -1.39}}}, "reaction_energy_at_mid-gap_eV": {"exchanging atoms with H₂ molecules": {"HSE06": 1.06, "HISS": 1.04, "r²SCAN": 1.26}}, "effect on the gap of 4H-SiC": {"bare, it has a deep level in the gap; with the passivant, it is neutral across the gap": ["HSE06", "HISS", "r²SCAN"]}, "lowest_held_charges_as_the_Fermi_level_rises_through_that_gap": {"bare": {"HSE06": ["0", "−1"], "HISS": ["0", "−1"], "TASK": ["0", "−1"], "r²SCAN": ["0", "−1"]}, "passivated": {"HSE06": ["0"], "HISS": ["0"], "r²SCAN": ["0"]}}, "charge_transition_levels_eV": {"bare": {"0/−1": {"HSE06": 0.55, "HISS": 0.77, "TASK": 0.24, "r²SCAN": 0.28}}, "passivated": "No deep level was found."}, "agreement_of_the_functionals": {"spread_of_the_binding_energy_at_mid-gap": "0.15 eV, or 12% of HSE06's binding energy", "all_give_the_reaction_with_the_elements_one_sign": true, "all_give_one_effect_on_the_gap": true}, "bare_at_mid-gap_in_HSE06": [{"charge": "−1", "net_spin_moment_mu_B": 0, "atoms": [{"atom": "Al283", "bonds_angstrom": {"C134": 1.935, "C93": 1.963, "C103": 1.964, "C100": 1.989}, "bond_angles_degrees": [107.4, 107.5, 107.6, 110.5, 110.8, 112.9], "iao_charge": 0.77}], "new_bonds_angstrom": {"C93–Al283": 1.96, "C100–Al283": 1.99, "C103–Al283": 1.96, "C134–Al283": 1.94}, "largest_move_of_a_host_atom_angstrom": {"within 5 Å": 0.09, "beyond": 0.03}, "included_correction_for_periodic_images_eV": 0.08}], "passivated_in_HSE06": [{"charge": "0", "net_spin_moment_mu_B": 0, "atoms": [{"atom": "Al283", "bonds_angstrom": {"C134": 1.922, "C93": 1.947, "C100": 1.973, "C103": 2.054}, "bond_angles_degrees": [106.0, 108.0, 108.1, 110.3, 111.6, 112.5], "iao_charge": 0.82}, {"atom": "H284", "bonds_angstrom": {"C103": 1.096}, "iao_charge": 0.27}], "new_bonds_angstrom": {"C93–Al283": 1.95, "C100–Al283": 1.97, "C103–Al283": 2.05, "C103–H284": 1.1, "C134–Al283": 1.92}, "largest_move_of_a_host_atom_angstrom": {"within 5 Å": 0.18, "beyond": 0.03}, "included_correction_for_periodic_images_eV": 0.0, "near_atoms_angstrom": {"C103": [-0.36, 0.31, -0.1], "H284": [-1.08, 1.03, -0.52], "Al283": [1.08, -1.03, 0.52], "Si88": [-0.2, 0.15, -2.02], "Si120": [0.24, 1.97, 0.67], "Si115": [-2.0, -0.35, 0.65], "C134": [1.05, -0.99, 2.44], "C93": [2.86, -0.52, -0.07], "C100": [0.6, -2.85, -0.07], "C72": [-1.5, 1.42, -2.57], "C104": [-1.07, 3.15, 0.01], "C101": [-3.22, 0.92, -0.02], "Si78": [2.81, -0.57, -1.91], "Si85": [0.64, -2.81, -1.91], "Si109": [3.22, 1.16, 0.61], "Si89": [-1.07, 3.14, -1.9], "Si86": [-3.22, 0.91, -1.93], "Si117": [-2.79, 2.65, 0.65], "Si145": [0.63, -2.76, 2.8]}}], "hydrogen's_vibrations_in_r²SCAN": {"charge": "0", "stretches_with_only_that_bond's_atoms_moving_per_cm": [{"bond": "C103–H284", "length_angstrom": 1.093, "with_H": {"harmonic": 2996, "anharmonic_fundamental": 2844}, "with_D": {"harmonic": 2200, "anharmonic_fundamental": 2118}}], "harmonic_modes_of_its_H_with_all_other_atoms_held_per_cm": [743, 815, 2894], "their_zero_point_energy_eV": {"H": 0.276, "D": 0.195}}, "higher_forms_with_the_passivant": {"charge 0": {"HSE06": [{"eV_higher": 0.03, "net_spin_moment_mu_B": 0, "new_bonds_angstrom": {"C93–Al283": 1.89, "C100–Al283": 1.98, "C103–H284": 1.11, "C134–Al283": 1.88, "Al283–H284": 1.69}}], "r²SCAN": [{"eV_higher": 0.06, "net_spin_moment_mu_B": 0, "new_bonds_angstrom": {"C93–Al283": 1.89, "C100–Al283": 1.91, "C103–H284": 1.1, "C134–Al283": 1.94, "Al283–H284": 1.66}}, {"eV_higher": 0.65, "net_spin_moment_mu_B": 0, "new_bonds_angstrom": {"C74–H284": 1.12, "Si78–H284": 1.83, "Si88–H284": 1.82, "C93–Al283": 1.98, "C100–Al283": 1.98, "C103–Al283": 1.98, "C134–Al283": 1.93}}]}}, "charges_tried_and_not_held_with_the_passivant": {"HSE06": {"+1": "a hole lay in the stack's own filled states, wholly or in part"}, "r²SCAN": {"+2": "a hole lay in the stack's own filled states, wholly or in part"}}, "run_times": ["r²SCAN relaxation in our DFT code, 22 runs (282 to 283 atoms): 48 to 201 s each on 16 vCPUs (AMD EPYC).", "search of the defect's forms with the learned potential PET-MAD, 6 runs (282 to 283 atoms): 367 to 900 s each on 16 vCPUs (AMD EPYC, Intel Xeon).", "r²SCAN single point with a search for lower states in our DFT code, 6 runs (282 to 283 atoms): 88 to 114 s each on 16 vCPUs (AMD EPYC).", "r²SCAN rough single points on the proposed forms in our DFT code, 17 runs (282 to 283 atoms): 20 to 140 s each on 16 vCPUs (AMD EPYC, AMD EPYC 9755, Intel Xeon, Intel Xeon 6975P-C).", "relaxations with a learned potential, and not DFT, 13 runs (282 to 283 atoms): 6 to 14 s each on one shared H100.", "r²SCAN relaxation in our DFT code, 18 runs (282 to 283 atoms): 10 to 23 s each on one H100.", "HSE06 relaxation in our DFT code, 6 runs (282 to 283 atoms): 197 to 437 s each on 16 vCPUs (AMD EPYC).", "HSE06 single point with a search for lower states in our DFT code, 6 runs (282 to 283 atoms): 28 to 41 s each on one H200.", "HSE06 relaxation in our DFT code, 2 runs (282 atoms): 18 to 27 s each on one H200.", "HSE06 relaxation in our DFT code, 6 runs (282 to 283 atoms): 13 to 37 s each on one H100.", "HISS single point with a search for lower states in our DFT code, 2 runs (282 atoms): 53 to 68 s each on one H200.", "HISS single point with a search for lower states in our DFT code, 2 runs (282 to 283 atoms): 47 to 54 s each on one H100.", "TASK single point with a search for lower states in our DFT code, 3 runs (282 atoms): 84 to 187 s each on 16 vCPUs (AMD EPYC).", "r²SCAN single point with a search for lower states in our DFT code, 2 runs (283 atoms): 14 to 17 s each on one H100.", "HSE06 single point with a search for lower states in our DFT code (283 atoms): 31 s on one H100.", "r²SCAN displacements of hydrogen in our DFT code (283 atoms): 572 s on 16 vCPUs (Intel Xeon 6975P-C)."]}